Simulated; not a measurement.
{"formula": "BaMn2FeSi2O9", "space_group": "C2", "property": "electric field gradients and quadrupole couplings", "method": {"name": "r²SCAN+U (U = 1.7 eV on Mn and 2.5 eV on Fe)", "program": "dft", "known_error": "In our tests on 74 crystals, none a known magnet or with a U, 83 quadrupole couplings lay typically 10% from the measured ones, but small ones can be far off, and in four salts with nearly degenerate d orbitals Fe's Mössbauer splittings were mostly 1.6 to 3 times too large."}, "notes": ["The gradients are for atoms at rest. Vzz is the tensor's principal value of largest size. A coupling is the size of eQVzz/h, for the isotope's tabulated quadrupole moment Q (Stone, IAEA, INDC(NDS)-0833, 2021). A site's number counts its element's sites in the structure's order.", "The gradients are those of the magnetic state, whose order, uneven filling of the orbitals or slight distortion can give a site a gradient or an asymmetry that the structure's symmetry forbids. Where it makes a site's atoms differ, the largest is given. An NQR line leaves out the hyperfine field of that order, which would split it.", "The remaining notes are on the crystal's structure and ground state.", "In our tests on oxides, the gap in r²SCAN with a U missed measured ones by 0.5 eV on average, and was about as often too wide as too narrow.", "r²SCAN+U can choose the wrong magnetic order, or give one to a crystal that really has none.", "With a U, an order of the d orbitals can distort a crystal far more than it really does."], "caution": "Some of these results are doubtful; see the notes after them.", "values": {"sites": {"Ba": {"Vzz_1e21_V_per_m2": -9.3, "asymmetry": 0.32, "isotope": "137Ba", "quadrupole_coupling_size_MHz": 53.1, "highest_NQR_line_MHz": 27.0}, "Mn1": {"Vzz_1e21_V_per_m2": 3.69, "asymmetry": 0.2, "Vzz_axis": "at 50° to its shortest bond (to O)", "isotope": "55Mn", "quadrupole_coupling_size_MHz": 29.5, "highest_NQR_line_MHz": 8.77}, "Mn2": {"Vzz_1e21_V_per_m2": 6.64, "asymmetry": 0.43, "Vzz_axis": "at 83° to its shortest bond (to O)", "isotope": "55Mn", "quadrupole_coupling_size_MHz": 53.0, "highest_NQR_line_MHz": 15.4}, "Mn3": {"Vzz_1e21_V_per_m2": -2.6, "asymmetry": 0.28, "Vzz_axis": "at 18° to its shortest bond (to O)", "isotope": "55Mn", "quadrupole_coupling_size_MHz": 20.7, "highest_NQR_line_MHz": 6.13}, "Mn4": {"Vzz_1e21_V_per_m2": -6.08, "asymmetry": 0.86, "Vzz_axis": "towards a neighbouring O", "isotope": "55Mn", "quadrupole_coupling_size_MHz": 48.5, "highest_NQR_line_MHz": 13.1}, "Fe": {"Vzz_1e21_V_per_m2": -1.4, "asymmetry": 0.43}, "Si1": {"Vzz_1e21_V_per_m2": 2.79, "asymmetry": 0.35}, "Si2": {"Vzz_1e21_V_per_m2": 2.66, "asymmetry": 0.21}, "O1": {"Vzz_1e21_V_per_m2": -6.69, "asymmetry": 0.6, "isotope": "17O", "quadrupole_coupling_size_MHz": 4.14, "highest_NQR_line_MHz": 1.17}, "O2": {"Vzz_1e21_V_per_m2": -3.41, "asymmetry": 0.62, "isotope": "17O", "quadrupole_coupling_size_MHz": 2.11, "highest_NQR_line_MHz": 0.595}, "O3": {"Vzz_1e21_V_per_m2": 3.13, "asymmetry": 0.84, "isotope": "17O", "quadrupole_coupling_size_MHz": 1.94, "highest_NQR_line_MHz": 0.525}, "O4": {"Vzz_1e21_V_per_m2": 3.82, "asymmetry": 0.94, "isotope": "17O", "quadrupole_coupling_size_MHz": 2.36, "highest_NQR_line_MHz": 0.63}, "O5": {"Vzz_1e21_V_per_m2": 7.18, "asymmetry": 0.34, "isotope": "17O", "quadrupole_coupling_size_MHz": 4.44, "highest_NQR_line_MHz": 1.3}, "O6": {"Vzz_1e21_V_per_m2": 5.29, "asymmetry": 0.63, "isotope": "17O", "quadrupole_coupling_size_MHz": 3.27, "highest_NQR_line_MHz": 0.921}, "O7": {"Vzz_1e21_V_per_m2": 5.24, "asymmetry": 0.62, "isotope": "17O", "quadrupole_coupling_size_MHz": 3.24, "highest_NQR_line_MHz": 0.913}, "O8": {"Vzz_1e21_V_per_m2": 5.17, "asymmetry": 0.69, "isotope": "17O", "quadrupole_coupling_size_MHz": 3.2, "highest_NQR_line_MHz": 0.89}, "O9": {"Vzz_1e21_V_per_m2": 5.17, "asymmetry": 0.7, "isotope": "17O", "quadrupole_coupling_size_MHz": 3.2, "highest_NQR_line_MHz": 0.89}}}, "structure": {"cell": {"a": 20.264, "b": 6.947, "c": 5.396, "beta": 96.05}, "sites": [["Ba", "4c", 0.2188, 0, 0.2377], ["Mn", "2a", 0, 0.251, 0], ["Mn", "2a", 0, 0.7813, 0], ["Mn", "2b", 0, 0.0321, 0.5], ["Mn", "2b", 0, 0.5109, 0.5], ["Fe", "4c", 0.1407, 0.4959, 0.2068], ["Si", "4c", 0.134, 0.7786, 0.7036], ["Si", "4c", 0.1392, 0.2313, 0.703], ["O", "4c", 0.042, 0.04, 0.203], ["O", "4c", 0.0483, 0.4794, 0.1793], ["O", "4c", 0.0533, 0.7738, 0.6735], ["O", "4c", 0.0592, 0.2565, 0.671], ["O", "4c", 0.1601, 0.0028, 0.713], ["O", "4c", 0.166, 0.6908, 0.4678], ["O", "4c", 0.1658, 0.6924, 0.9667], ["O", "4c", 0.1731, 0.3122, 0.9665], ["O", "4c", 0.1752, 0.3126, 0.4718]], "relaxed_in": "r²SCAN+U (U = 1.7 eV on Mn and 2.5 eV on Fe)", "starting_structure": "a calculated one from the Alexandria database"}, "ground_state": {"method": "r²SCAN+U", "program": "dft", "energy_above_hull_meV_per_atom": 12, "magnetic_order": "ferrimagnetic"}, "notes_on_the_results": {"notes": ["By Löwdin's projections, Mn1's d orbitals hold 5.01 electrons, and dxy + dx²−y² − (dxz + dyz)/2 − dz² is +0.16, with z along the axis of Vzz; Mn2's d orbitals hold 5.19 electrons, and dxy + dx²−y² − (dxz + dyz)/2 − dz² is +0.05, with z along the axis of Vzz; Mn4's d orbitals hold 5.20 electrons, and dxy + dx²−y² − (dxz + dyz)/2 − dz² is −0.02, with z along the axis of Vzz. These counts move charge from anions to cations, so they compare only between sites with like neighbours, and to about 0.03 electron. A positive imbalance makes Vzz more positive, but uneven p orbitals, which aren't counted, often outweigh it.", "Where the asymmetry is near 1, Vzz's sign and axis say little.", "The remaining notes are on the crystal's structure and ground state.", "The crystal's relaxation began in space group C2/m with 30 atoms in the primitive cell, and didn't keep that symmetry.", "The electrons with a U may settle in several states, and this is the lowest that a search found in this cell."]}, "run_times": {"this_property": ["r²SCAN+U single point with electric field gradients (30 atoms, 120 k-points, spin-polarised): 93 s on 16 vCPUs (AMD EPYC).", "r²SCAN+U single point (30 atoms, 120 k-points, spin-polarised): 2.0 min on 16 vCPUs (AMD EPYC).", "Together these used 56 vCPU-minutes."]}}